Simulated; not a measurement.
{"material": "amorphous Hf₅₈Al₄₂ oxynitride with 39% N", "family": "amorphous high-κ oxides", "design": {"base": "Al", "second": "Hf", "second_percent": 58, "third": null, "third_percent": 0, "fourth": null, "fourth_percent": 0, "nitrogen": 39}, "nominal_atomic_percent": {"Al": 16.81, "Hf": 23.22, "N": 23.39, "O": 36.58}, "method": "One cell of this glass, which learned potentials quenched from the melt and DFT then relaxed. One cell's values scatter about the glass's. Springs kept the hot anions from pairing. So fast a quench leaves more disorder than a real glass has, and the composition may really crystallise or unmix. VASP then calculated the cells in r²SCAN+rVV10 at one k-point, without spin. A cell counts as relaxed if no force is over 0.15 eV/Å. A learned potential proposes how the ions follow a strain or a field, and directions in which it slides are pinned. That can leave one cell's modulus a fifth too high. The moduli are Voigt's averages, an upper bound. Neighbours are counted within 1.32 times the cation's usual distance to its three nearest anions, and their means are over the cations. The mean bond length averages each kind of bond's median. The formation energy is from the elements' crystals and molecules, whose runs had their own cutoff and k-meshes, with no correction. The electrons' responses are plain r²SCAN's. The spectrum is of independent electrons on a finer mesh, with the empty bands raised by HSE06's shift. Tauc's line is fitted where α is 30,000 to 200,000 per cm, and no gap is given where it ends well below the cells' lowest transitions. The index is at 633 nm, from ε∞ in a finite field, with that spectrum's dispersion.", "check_against_measurements": {"summary": "Against measurements on dense films and bulk glasses of oxides and oxynitrides, this method's mean error, and its root-mean-square error in a change, were: density 1% low and 5% (45 cases); Young's modulus 18% low and 21% (29 cases); index 1% high and 3% (34 cases); dielectric constant κ 3% low and 37% (76 cases); Tauc gap 13% low and 23% (31 cases, and 1 with no value). Over amorphous materials of all sorts, they were 1% high and 2% for 50 bond lengths, and 1% high and 13% for 53 coordination numbers. No formation energy or thermal conductivity was compared.", "properties": {"density": {"bar": "met", "least_change_taken_as_resolved": "12%"}, "Young's modulus": {"bar": "missed, with an error in a change of 21% (23% among films), against a bar of 11% and 64% for predicting no change", "least_change_taken_as_resolved": "26%"}, "refractive index": {"bar": "missed, with an error in a change of 4.1% among films, against a bar of 3.5% and 19% for predicting no change", "least_change_taken_as_resolved": "7%"}, "dielectric constant κ": {"bar": "missed, with an error in a change of 37% (45% among films), against a bar of 15% and 90% for predicting no change", "least_change_taken_as_resolved": "57%"}, "Tauc gap": {"bar": "missed, with an error in a change of 23%, against a bar of 9% and 39% for predicting no change", "least_change_taken_as_resolved": "26%"}, "mean bond length": {"bar": "missed, with an error in a change of 2.7% among films, against a bar of 2% and 22% for predicting no change", "least_change_taken_as_resolved": "4%"}, "mean coordination number": {"bar": "missed, with an error in a change of 13% (15% among films), against a bar of 10% and 69% for predicting no change", "least_change_taken_as_resolved": "17%"}}}, "atoms_in_the_cell": {"Al": 17, "Hf": 23, "N": 23, "O": 37}, "density_g_per_cm3": 7.627, "youngs_modulus_gpa": 161.289, "mean_coordination": 5.3, "mean_bond_length_angstrom": 2.045, "formation_energy_ev_per_atom": -2.71, "static_dielectric_constant": 16.965, "refractive_index": 2.202, "bulk_modulus_gpa": 118.308, "shear_modulus_gpa": 63.361, "electronic_dielectric_constant": 4.632, "hse06_gap_between_levels_at_gamma_ev": 3.958, "failures": [], "structure_from_the_learned_potential": {"cubic_cell_side_angstrom": 10.583, "positions_angstrom": {"Al": [[9.692, 6.667, 4.032], [2.704, 6.074, 9.536], [1.482, 4.349, 3.652], [2.963, 10.001, 4.281], [7.455, 0.054, 1.382], [0.593, 5.735, 1.315], [4.028, 10.306, 7.36], [6.492, 0.989, 7.477], [0.442, 1.559, 4.187], [0.753, 8.079, 8.328], [8.63, 5.382, 9.205], [4.654, 1.437, 4.819], [9.119, 9.338, 5.777], [9.004, 6.754, 6.943], [0.883, 9.069, 5.297], [9.903, 9.722, 2.744], [9.273, 3.973, 5.062]], "Hf": [[0.641, 3.436, 9.695], [3.78, 3.292, 8.572], [6.865, 2.387, 10.017], [1.942, 0.674, 9.806], [6.48, 7.295, 4.917], [3.49, 7.233, 6.598], [9.78, 2.603, 1.862], [4.979, 9.764, 2.325], [7.7, 1.549, 4.457], [1.737, 1.743, 6.726], [6.832, 4.556, 3.346], [0.846, 5.038, 6.957], [9.149, 7.89, 10.449], [3.988, 6.748, 2.679], [6.777, 8.43, 7.979], [6.516, 4.323, 7.188], [1.891, 8.574, 1.266], [5.933, 6.099, 0.058], [4.495, 8.881, 9.857], [9.423, 0.409, 9.658], [3.958, 3.739, 1.163], [9.334, 2.326, 7.299], [4.114, 4.364, 5.096]], "N": [[9.824, 6.961, 8.627], [5.647, 10.116, 8.199], [7.977, 1.341, 8.511], [9.811, 5.702, 5.652], [7.866, 3.193, 6.064], [5.469, 5.165, 1.942], [0.299, 1.276, 8.29], [4.474, 4.722, 7.077], [1.89, 3.578, 7.918], [3.133, 1.115, 8.18], [7.95, 6.374, 0.099], [7.944, 8.089, 6.207], [0.07, 2.776, 5.661], [10.004, 8.573, 4.211], [5.519, 7.344, 9.075], [3.218, 8.765, 2.863], [1.935, 6.574, 7.851], [9.765, 4.084, 8.374], [4.104, 4.878, 10.019], [1.4, 0.233, 5.004], [8.474, 3.337, 3.408], [8.27, 1.489, 0.619], [0.886, 2.793, 2.941]], "O": [[2.045, 4.911, 5.284], [10.047, 4.262, 0.776], [2.247, 6.499, 1.835], [4.945, 7.717, 1.061], [2.395, 8.286, 5.347], [4.013, 10.453, 5.645], [2.628, 2.611, 10.404], [5.862, 8.377, 3.452], [3.159, 10.13, 0.386], [7.617, 5.917, 7.684], [0.016, 8.881, 6.826], [0.264, 1.63, 0.191], [8.726, 0.444, 5.857], [9.522, 0.826, 3.359], [6.165, 1.083, 5.742], [2.76, 7.715, 10.156], [5.291, 2.421, 0.627], [7.958, 6.329, 3.614], [6.787, 0.374, 2.998], [0.581, 9.435, 9.633], [3.233, 8.873, 7.955], [5.967, 10.07, 0.571], [0.076, 7.418, 1.101], [4.025, 0.656, 3.338], [0.226, 5.564, 3.109], [5.691, 2.502, 8.126], [5.38, 7.922, 6.47], [7.087, 4.273, 9.454], [3.384, 2.486, 5.544], [1.412, 5.21, 10.369], [3.176, 4.44, 3.022], [8.736, 9.412, 1.411], [5.539, 3.01, 4.089], [6.274, 5.221, 5.199], [4.218, 6.468, 4.675], [0.793, 10.042, 1.937], [8.275, 9.31, 9.232]]}}, "structure_relaxed_by_dft": {"cubic_cell_side_angstrom": 10.605, "positions_angstrom": {"Al": [[9.714, 6.683, 4.035], [2.715, 6.101, 9.56], [1.491, 4.371, 3.675], [2.982, 10.004, 4.312], [7.457, 0.068, 1.382], [0.606, 5.742, 1.311], [4.039, 10.324, 7.39], [6.515, 0.977, 7.495], [0.457, 1.564, 4.202], [0.754, 8.099, 8.335], [8.647, 5.405, 9.189], [4.667, 1.435, 4.844], [9.137, 9.364, 5.784], [9.029, 6.781, 6.937], [0.884, 9.091, 5.294], [9.92, 9.757, 2.734], [9.294, 3.982, 5.079]], "Hf": [[0.638, 3.443, 9.723], [3.795, 3.307, 8.592], [6.87, 2.391, 10.025], [1.942, 0.684, 9.872], [6.479, 7.291, 4.933], [3.505, 7.252, 6.617], [9.818, 2.606, 1.871], [4.976, 9.775, 2.316], [7.706, 1.553, 4.457], [1.75, 1.734, 6.757], [6.856, 4.568, 3.355], [0.847, 5.048, 6.985], [9.176, 7.905, 10.462], [3.997, 6.779, 2.701], [6.805, 8.424, 8.005], [6.54, 4.334, 7.212], [1.891, 8.577, 1.262], [5.935, 6.13, 0.059], [4.499, 8.918, 9.867], [9.438, 0.407, 9.696], [3.952, 3.767, 1.175], [9.352, 2.32, 7.305], [4.128, 4.365, 5.108]], "N": [[9.843, 6.976, 8.623], [5.669, 10.122, 8.226], [7.998, 1.335, 8.536], [9.838, 5.715, 5.657], [7.883, 3.207, 6.087], [5.471, 5.181, 1.955], [0.301, 1.298, 8.341], [4.492, 4.734, 7.1], [1.907, 3.582, 7.928], [3.126, 1.093, 8.229], [7.959, 6.394, 0.06], [7.957, 8.11, 6.201], [0.081, 2.772, 5.676], [10.02, 8.599, 4.207], [5.508, 7.363, 9.096], [3.206, 8.775, 2.877], [1.943, 6.587, 7.869], [9.799, 4.1, 8.387], [4.112, 4.9, 10.048], [1.406, 0.232, 5.011], [8.495, 3.338, 3.426], [8.28, 1.509, 0.622], [0.9, 2.804, 2.962]], "O": [[2.052, 4.915, 5.309], [10.092, 4.274, 0.798], [2.277, 6.493, 1.806], [4.945, 7.753, 1.056], [2.411, 8.324, 5.366], [4.015, 10.49, 5.681], [2.617, 2.624, 10.429], [5.833, 8.349, 3.448], [3.171, 10.14, 0.407], [7.631, 5.954, 7.679], [0.018, 8.896, 6.825], [0.25, 1.651, 0.211], [8.752, 0.455, 5.863], [9.552, 0.841, 3.356], [6.186, 1.083, 5.759], [2.762, 7.744, 10.168], [5.286, 2.454, 0.608], [7.974, 6.334, 3.638], [6.798, 0.36, 3.007], [0.578, 9.445, 9.647], [3.253, 8.883, 7.965], [5.977, 10.108, 0.566], [0.076, 7.421, 1.094], [4.047, 0.638, 3.367], [0.243, 5.59, 3.115], [5.703, 2.494, 8.14], [5.404, 7.922, 6.5], [7.109, 4.279, 9.444], [3.405, 2.488, 5.589], [1.405, 5.234, 10.362], [3.187, 4.45, 3.053], [8.75, 9.45, 1.391], [5.566, 2.999, 4.113], [6.271, 5.223, 5.205], [4.222, 6.48, 4.698], [0.777, 10.055, 1.893], [8.3, 9.325, 9.249]]}}, "run_times": ["melt and quench on the learned potential PET-MAD-S 1.6 (with VASP's single points, to correct its pressure), 6 runs (97 to 100 atoms): 6,297 to 9,077 s each on 4 vCPUs (AMD EPYC).", "r²SCAN+rVV10 relaxation in VASP, 6 runs (97 to 100 atoms): 225 to 751 s each on 16 vCPUs (AMD EPYC, Intel Xeon).", "r²SCAN response to a field in VASP, 4 runs (97 to 100 atoms): 1,240 to 1,977 s each on 16 vCPUs (AMD EPYC).", "r²SCAN+rVV10 force constants in VASP, 4 runs (97 to 100 atoms): 573 to 1,287 s each on 16 vCPUs (AMD EPYC, Intel Xeon).", "r²SCAN+rVV10 elastic constants in VASP, 6 runs (97 to 100 atoms): 691 to 1,427 s each on 16 vCPUs (AMD EPYC, Intel Xeon).", "HSE06 levels in VASP, 4 runs (97 to 100 atoms): 162 to 245 s each on 16 vCPUs (AMD EPYC, Intel Xeon).", "r²SCAN optical spectrum in VASP, 4 runs (97 to 100 atoms): 627 to 848 s each on 16 vCPUs (AMD EPYC)."]}